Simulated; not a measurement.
{"formula": "Ag2MnSb2S6", "space_group": "C2/m", "property": "magnetic moments under pressure", "method": {"name": "r²SCAN, from cells of slightly less and more volume with the shape and atoms relaxed, at 0 K", "program": "dft", "known_error": "In our tests of r²SCAN on three strongly magnetic metals, the net moment's fall with pressure was within 12% of the measured one in two of them, but three times too small in YFe₂, and in 29 crystals whose d ln m/d ln V was 1 or more, another meta-GGA found no magnetic order in half, and typically differed by a factor of two in the rest."}, "notes": ["The values leave out spin–orbit coupling.", "The remaining notes are on the crystal's structure and ground state.", "Without a U, r²SCAN can turn an insulating sulfide or selenide with moments into a metal, as r²SCAN did GaV₄S₈ in our tests, though most such metals had no gap in HSE06 either.", "r²SCAN can give a metal moments that are too large, or that the real one lacks, and can choose the wrong order."], "caution": "The crystal's structure or ground state is in some doubt; see the notes after the results.", "values": {"log_moment_slope_with_log_volume": 0.23, "hydrostatic_bulk_modulus_GPa": 55.9}, "structure": {"cell": {"a": 6.518, "b": 11.266, "c": 6.712, "beta": 109.91}, "sites": [["Ag", "4g", 0, 0.1695, 0], ["Mn", "2c", 0, 0, 0.5], ["Sb", "4h", 0, 0.333, 0.5], ["S", "4i", 0.2296, 0, 0.2616], ["S", "8j", 0.243, 0.1661, 0.7348]], "relaxed_in": "r²SCAN", "starting_structure": "a calculated one from the Alexandria database"}, "ground_state": {"method": "r²SCAN", "program": "dft", "energy_above_hull_meV_per_atom": 56, "magnetic_order": "antiferromagnetic", "kind_of_order_is_decided_in_this_method": false}, "notes_on_the_results": {"notes": ["With 2% less and more volume (steps of 0.02 in ln V), and the shape and atoms relaxed, in the same magnetic order, the pressure changes by +1.18 and −1.05 GPa, which is a bulk modulus of 55.9 GPa. Each 1% of volume changes a by 0.28%, b by 0.28% and c by 0.48%, and the angles too.", "The integral of the spin density's size, which is 0.44 μB per atom, changes by −0.41% when squeezed and by +0.50% when stretched, so d ln m/d ln V is 0.23.", "The remaining notes are on the crystal's structure and ground state.", "The magnetic order is undecided, since the lowest states are too close to rank with confidence."]}, "run_times": {"this_property": ["r²SCAN relaxation in a fixed cell, 9 runs (22 atoms, 216 k-points, spin-polarised): from 41 s (2 steps) to 6.5 min (5 steps) on 16 vCPUs (AMD EPYC), summing to 21 min."]}}